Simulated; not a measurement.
{"formula": "MgIr2Si", "space_group": "Fm-3m", "property": "relaxed structure and formation energy", "method": {"name": "r²SCAN", "program": "our DFT code", "known_error": "On alloys and other crystals with few anions or none in our tests, it missed measured formation enthalpies by 0.05 eV per atom and volumes by 1.5% on average. Its competing phases and elements may have used any of our builds. Put on one zero, their energies agreed within 0.13 meV per atom in nine of ten, but about one magnetic run in fifty ended in another state."}, "notes": ["A learned potential took the relaxation's first steps, and DFT finished it. No distortion of lower symmetry was looked for, except any that an order of spins or orbitals brings, so the crystal may be unstable against one.", "The values with spin–orbit coupling rest on a further run, with no atom moved. All the others leave it out. In our tests on six compounds, our DFT code and VASP differed by 0.01 eV per atom on average in the coupling's effect on the formation energy.", "The hull is built from a list of measured and predicted phases of these elements, in the same method. Most of those were relaxed by a learned potential and then loosely by DFT, which in a few left the potential's cell as it was.", "In our tests the cohesive energies of 22 transition metals missed by 0.4 eV per atom on average, and a compound carries its elements' errors in proportion.", "The states at the Fermi level are averaged over about 0.1 eV.", "The formation energy is relative to hcp Mg, fcc Ir and diamond Si.", "The relaxed crystal is itself among the listed phases, one from the Materials Project."], "values": {"formation_energy_eV_per_atom": -0.589, "energy_above_hull_meV_per_atom": 69, "cohesive_energy_eV_per_atom": 5.75, "band_gap_eV": 0.0, "states_at_fermi_level_per_eV_per_atom": 0.2, "unenhanced_sommerfeld_coefficient_mJ_per_K2_per_mol_of_atoms": 0.48, "density_g_per_cm3": 13.58, "volume_Å3_per_atom": 13.35, "magnetic_order": "none", "formation_energy_with_spin_orbit_eV_per_atom": -0.562, "band_gap_with_spin_orbit_eV": 0.0, "states_at_fermi_level_with_spin_orbit_per_eV_per_atom": 0.24, "dimensions_of_bonding": 3, "is_polar": false, "nearest_neighbours_Å": {"Ir–Si": 2.59, "Mg–Ir": 2.59}, "neighbours": {"Mg": "8 Ir at 2.59 Å and 6 Si at 2.99 Å", "Ir": "4 Si at 2.59 Å, 4 Mg at 2.59 Å and 6 Ir at 2.99 Å", "Si": "8 Ir at 2.59 Å and 6 Mg at 2.99 Å"}, "lowest_mixture_of_other_formulas": [{"formula": "Mg2Ir3Si", "space_group": "Cmmm", "share_of_atoms": 0.536, "formation_energy_eV_per_atom": -0.611, "structure_is_by_analogy": true}, {"formula": "Mg4Ir13Si9", "space_group": "Pmmn", "share_of_atoms": 0.464, "formation_energy_eV_per_atom": -0.713, "structure_is_by_analogy": true}], "energy_above_that_mixture_meV_per_atom": 69}, "structure": {"cell": {"a": 5.978}, "sites": [["Mg", "4a", 0, 0, 0], ["Ir", "8c", 0.25, 0.25, 0.25], ["Si", "4b", 0.5, 0.5, 0.5]], "relaxed_in": "r²SCAN", "before_relaxation": {"source": "a calculated one from the Open Quantum Materials Database", "space_group": "Fm-3m", "cell": {"a": 6.034}, "sites": [["Mg", "4a", 0, 0, 0], ["Ir", "8c", 0.25, 0.25, 0.25], ["Si", "4b", 0.5, 0.5, 0.5]]}}, "repeats": [{"of": "relaxation and ground state", "report": ["VASP relaxed MgIr₂Si again in r²SCAN, from our DFT code's structure but with its own starting spins, with VASP's own PAW files and energies of the elements. Our DFT code's values are in brackets.", "It has space group Fm-3m, with a = 5.975 Å (5.978 Å).", "Formation energy: −0.596 eV per atom (−0.589).", "Volume: 13.33 Å³ per atom (13.35).", "Gap: 0.00 eV (0.00)."], "run_times": {"this_calculation": ["The learned potential PET-OMat, finite-difference Hessian to precondition DFT's relaxation, 2 runs (4 atoms): 7 to 8 s each on 4 vCPUs (AMD EPYC)."]}}], "notes_on_the_results": {"notes": ["Another structure of this formula, one from Alexandria in space group P4/mmm, lies 45 meV per atom below the crystal. That structure has a formation energy of −0.634 eV per atom and 14.0 Å³ per atom, and is listed with 4 atoms in its primitive cell. On its own mesh of k-points, that structure's gap is zero in r²SCAN.", "No lower state came from starting with parallel spins.", "Its electrons could fill whole bands, but these overlap the next by at least 1.06 eV."]}, "run_times": {"relaxation_and_ground_state": ["The learned potential PET-MAD, first guess at the structure, which DFT may not use (4 atoms): 12 s on 4 vCPUs (AMD EPYC).", "Our DFT code, r²SCAN single point, 4 runs (4 atoms): from 5 s (9×9×9 k-mesh, light settings) to 8 s (6×6×6 k-mesh, spin-polarised) on 4 vCPUs (Intel Xeon), summing to 25 s.", "Our DFT code, r²SCAN relaxation, 2 runs (4 atoms): 11 s (9×9×9 k-mesh, 5 steps) and 11 s (16×16×16 k-mesh, 2 steps) on 4 vCPUs (Intel Xeon).", "Our DFT code, r²SCAN single point with band energies (4 atoms, 9×9×9 k-mesh, bands at 145 k-points): 11 s on 4 vCPUs (Intel Xeon).", "Our DFT code, r²SCAN single point with density of states (4 atoms, 14×14×14 k-mesh): 15 s on 4 vCPUs (Intel Xeon).", "Our DFT code, r²SCAN+SOC single point with density of states (4 atoms, 14×14×14 k-mesh): 4 s on 16 vCPUs (AMD EPYC).", "Together these used 6.7 vCPU-minutes."]}}